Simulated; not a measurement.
{"material": "amorphous Si₂₁In₁₁Te₆₈", "nominal_atomic_percent": {"In": 11.0, "Si": 21.0, "Te": 68.0}, "how_its_cells_were_made": "A learned potential (a NEP) cooled 6 melts of about 100 atoms (starting temperature 1200 K) at 0.7 K/ps, under 0.3 GPa, and another, PET-MAD, annealed them. VASP, in r²SCAN+rVV10 without spin, then relaxed each glass's atoms and volume at 0 K. The melts were cooled under a load, which was chosen to bring six trial glasses near their measured densities. So fast a quench leaves more disorder than a real glass has, and the composition may really crystallise or unmix.", "cell": "Number 6 of 6. One cell's values scatter about the glass's.", "atoms_in_the_cell": {"In": 12, "Si": 21, "Te": 69}, "structure": {"method": "A learned potential's quench, last relaxed in r²SCAN+rVV10 by our DFT code.", "cubic_cell_side_angstrom": 15.448, "positions_angstrom": {"In": [[10.38, 8.68, 7.53], [4.65, 13.7, 9.78], [1.91, 5.13, 8.37], [14.69, 1.53, 7.0], [0.62, 9.78, 7.33], [6.96, 7.52, 14.91], [0.97, 11.45, 11.46], [8.22, 15.07, 15.41], [13.01, 12.1, 8.9], [5.64, 10.61, 12.19], [14.4, 6.14, 6.43], [11.44, 5.91, 11.98]], "Si": [[12.25, 0.27, 9.82], [5.72, 1.64, 2.86], [15.12, 0.02, 3.31], [10.19, 3.61, 9.94], [11.32, 0.23, 7.64], [2.69, 11.75, 14.81], [6.05, 1.04, 12.25], [5.12, 5.05, 6.18], [15.3, 5.06, 13.74], [15.24, 1.67, 0.62], [3.39, 1.82, 10.79], [0.01, 9.09, 14.48], [9.07, 6.07, 2.05], [7.43, 4.98, 3.35], [5.26, 5.21, 2.37], [6.78, 12.94, 3.31], [12.1, 7.04, 3.83], [8.94, 8.42, 2.4], [12.38, 14.57, 0.67], [8.55, 8.48, 11.09], [15.25, 9.45, 3.1]], "Te": [[3.62, 11.06, 10.31], [9.09, 12.47, 2.44], [10.62, 8.51, 12.51], [14.74, 0.69, 9.65], [10.49, 0.75, 1.43], [11.14, 9.3, 3.34], [5.16, 12.19, 14.44], [7.48, 5.92, 5.69], [3.64, 0.5, 12.92], [8.54, 9.71, 0.32], [6.26, 7.77, 12.18], [0.02, 7.26, 8.75], [13.66, 0.51, 14.45], [0.69, 3.86, 6.14], [7.01, 14.45, 11.1], [9.56, 12.26, 8.34], [5.59, 3.03, 10.7], [8.74, 10.59, 6.31], [13.48, 13.63, 2.73], [11.51, 12.43, 15.11], [14.48, 9.53, 12.22], [12.18, 5.03, 9.34], [8.82, 3.19, 7.83], [12.07, 13.54, 11.06], [9.29, 13.24, 13.67], [13.2, 3.96, 13.09], [3.87, 1.48, 4.6], [11.58, 6.23, 6.21], [8.61, 5.31, 15.18], [11.71, 13.36, 6.65], [0.95, 13.15, 13.69], [2.26, 9.4, 2.68], [3.17, 12.16, 5.95], [7.97, 2.52, 3.63], [12.64, 9.39, 8.93], [8.86, 4.71, 11.77], [4.57, 7.04, 0.8], [7.05, 14.2, 5.51], [4.84, 3.12, 1.04], [3.64, 5.69, 4.27], [1.76, 5.81, 12.18], [0.46, 14.87, 5.58], [5.84, 14.76, 1.67], [9.78, 14.81, 3.81], [1.28, 3.45, 10.71], [5.12, 2.58, 6.77], [4.46, 6.23, 8.29], [2.91, 0.25, 8.88], [14.08, 2.28, 2.81], [10.71, 1.58, 11.31], [5.49, 10.87, 2.89], [14.16, 10.29, 0.93], [8.47, 7.18, 8.96], [14.69, 6.93, 3.6], [11.41, 5.17, 2.31], [12.11, 2.01, 6.08], [7.6, 1.91, 13.96], [14.48, 10.73, 5.11], [8.83, 0.46, 7.99], [14.65, 6.89, 15.32], [2.53, 9.3, 14.24], [2.17, 12.04, 1.88], [5.61, 12.44, 7.23], [6.96, 8.81, 4.04], [1.27, 3.3, 14.89], [8.15, 10.98, 10.91], [0.36, 12.27, 8.77], [1.55, 0.1, 1.58], [3.27, 9.46, 6.53]]}}, "density": {"method": "The volume that VASP's r²SCAN+rVV10 gave after the learned potential's quench.", "known_error": "It was about 4% under the measured density in 32 chalcogenide glasses and films.", "g_per_cm3": 4.85}, "thermal_conductivity": {"method": "Calculated by the harmonic theory of Allen and Feldman, in r²SCAN+rVV10 without spin, by our plane-wave PAW DFT code. That relaxed the cell's atoms again at its volume, to 0.003 eV/Å, and found its force constants by perturbation theory, at 300 eV and Γ. They were interpolated to 4×4×4 wavevectors, with the long-ranged forces of the Born charges. A mode's diffusivity sums its couplings to the others by the heat flux, and we gave that sum's delta function a Gaussian's standard deviation of 0.31 meV, which is four spacings of the lower half of the modes. The modes have Bose–Einstein statistics, and the structure is frozen at every temperature. Anharmonicity, the long free paths of sound waves, any electrons' heat and a film's interfaces are left out.", "known_error": "It usually reads low, and it failed its check on changes. For about 35 chalcogenide glasses and films at room temperature, it gave a median of about 0.75 of the measured value, and 0.6 to 1.15 for eight in ten. Most bulk selenides read about 0.7, as did Ge₂Sb₂Te₅, the best-measured film, while one laboratory's films and two Te-rich glasses mostly read high. It followed the changes among bulk Ge–Ga–Se glasses, but among like tellurides it did worse than assuming none. Other temperatures are unchecked, and many such glasses soften or crystallise below 600 K.", "at_300_k_w_per_m_k": 0.114, "along_x_y_and_z_at_300_k_w_per_m_k": [0.11, 0.114, 0.118], "by_temperature_w_per_m_k": {"100 K": 0.107, "150 K": 0.111, "200 K": 0.112, "250 K": 0.113, "300 K": 0.114, "400 K": 0.115, "500 K": 0.115, "600 K": 0.115}}, "dielectric_response": {"method": "Perturbation theory in r²SCAN+rVV10 by our DFT code, on one shifted k-point, with the ions' part from the harmonic modes at Γ. One soft mode can dominate that part in a cell.", "known_error": "These weren't checked against measurements, and defect levels in a quenched cell's gap can inflate them. In 99 chalcogenide cells the electronic constant was a median 6% above that of a method in VASP, and the static one 9%.", "electronic_dielectric_constant": 9.69, "static_dielectric_constant": 14.2, "mean_born_charges_e": {"In": 2.72, "Si": 1.89, "Te": -1.05}}, "run_times": ["r²SCAN+rVV10 relaxation, perturbation theory with a field and Allen–Feldman sums in our DFT code (102 atoms): 3,171 s on 16 vCPUs (AMD EPYC)."]}